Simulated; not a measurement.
{"formula": "La2NiRuO6", "space_group": "R-3", "property": "band gap", "method": {"name": "HSE06, without phonons or spin–orbit coupling", "program": "dft", "known_error": "In our tests on 44 magnetic insulators of 3d metals, HSE06 missed the measured gap, mostly an edge of absorption, by 0.7 eV on average, and was usually too wide."}, "notes": ["The least direct gap is taken within one spin.", "HSE06's band edges were sought on its k-mesh, at points where the ground state's bands lie at or near their edges, and where its own levels pointed to a narrower gap. So a place that symmetry doesn't fix is usually taken from those bands, and is only rough.", "An atomic sphere holds only a third to three quarters of a 4d or 5d ion's spin.", "Coordinates of k are in the reciprocal axes of the conventional cell.", "The remaining notes are on the crystal's structure and ground state.", "r²SCAN+U can choose the wrong magnetic order, or give one to a crystal that really has none.", "With a U, an order of the d orbitals can distort a crystal far more than it really does."], "caution": "Some of these results are doubtful; see the notes after them.", "values": {"band_gap_eV": 1.85, "gap_type": "indirect", "valence_top_at": "near k = (0.75, −0.5, 0.5)", "conduction_bottom_at": "zone-boundary point k = (0.5, 0, 0.5)", "least_direct_gap_eV": 2.07, "least_direct_gap_at": "near k = (0.34, 0.05, 1.01)", "sizes_of_the_largest_moments_within_atomic_spheres_μB": {"Ni": 1.69, "Ru": 1.15}}, "structure": {"cell": {"a": 5.685, "c": 13.101}, "sites": [["La", "6c", 0, 0, 0.2512], ["Ni", "3a", 0, 0, 0], ["Ru", "3b", 0, 0, 0.5], ["O", "18f", 0.0038, 0.4223, 0.2484]], "relaxed_in": "r²SCAN+U (U = 2.4 eV on Ni)", "starting_structure": "a calculated one from the Alexandria database"}, "ground_state": {"method": "r²SCAN+U", "program": "dft", "energy_above_hull_meV_per_atom": 10, "band_gap_eV": 0.42, "magnetic_order": "ferrimagnetic"}, "notes_on_the_results": {"notes": ["Both edges belong to the spin of the positive moments.", "HSE06 can hold up moments and open a false gap in a compound of a 4d or 5d metal that is really a metal, as many ruthenates and molybdates are.", "The remaining notes are on the crystal's structure and ground state.", "The crystal's relaxation began in space group C2/m with 10 atoms in the primitive cell, and didn't keep that symmetry, though it ended within 0.03 Å of some that it had lacked.", "The crystal lies 10 meV per atom above another structure of this formula, a measured one (COD 1530733) in space group P2_1/c.", "Against the structure on which the magnetic orders were first compared, the lowest one's relaxation strains the crystal by up to 3.3% and shifts atoms by up to 0.33 Å.", "The ground state leaves out spin–orbit coupling, which is strong on Ru, and can change or remove the moments, and with them the order and any gap."]}, "run_times": {"this_property": ["HSE06 single point with band energies (10 atoms, 4×4×4 k-mesh, bands at 6 k-points, spin-polarised): 35 s on 16 vCPUs (AMD EPYC)."]}}